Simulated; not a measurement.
{"formula": "PaNi2H6", "space_group": "P6/mmm", "property": "plasma frequency and Fermi velocity", "method": {"name": "r²SCAN", "program": "The DFT code and BoltzTraP2 26.3.1", "known_error": "In our tests on 28 metals, its plasma frequencies missed the measured ones by 13% in the median and were mostly too high, most of all in the magnets Fe and FeSn, at 1.7 and 2.6 times the measured."}, "notes": ["BoltzTraP2 interpolated the bands from 243 irreducible k-points. The sums over the Fermi surface are at 300 K, without spin–orbit coupling. The plasma frequency is Drude's, unscreened. All electrons are taken to have one mean free path λ, which isn't calculated. Correlations that make electrons heavier are left out.", "In reality an actinide's 5f bands are much changed by spin–orbit coupling and by correlation, which are left out, so these figures are only a rough guide wherever those bands reach the Fermi level.", "These are the figures of the magnetic order that is given, and can change much with that order.", "The remaining notes are on the crystal's structure and ground state.", "Few compounds of Pa have been made, so a missing competing phase is likelier than usual.", "A partly filled 5f shell has several states in r²SCAN, and a calculation can end in one that is up to 0.1 eV per atom above the lowest, with another gap and another ranking of the magnetic orders. In our tests, r²SCAN's volumes for metals with moments on uranium, plutonium or americium ran from 6% too small to 15% too large.", "The ground state's moments on protactinium are the spins alone, without the orbital moments that spin–orbit coupling brings. The real moments on protactinium, and their order, may be quite different, and in many such metals they vanish.", "DFT can miss strong correlation in the 5f bands of protactinium, so the real states at the Fermi level may be quite different.", "r²SCAN can give a metal moments that are too large, or that the real one lacks, and can choose the wrong order."], "structure": {"cell": {"a": 4.356, "c": 4.135}, "sites": [["Pa", "1a", 0, 0, 0], ["Ni", "2d", "1/3", "2/3", 0.5], ["H", "6i", 0.5, 0, 0.2452]], "relaxed_in": "r²SCAN", "starting_structure": "a calculated one from the Alexandria database"}, "values": {"plasma_frequency_eV": 2.91, "rms_fermi_velocity_1e5_m_per_s": 3.53, "resistivity_times_mean_free_path_1e-16_ohm_m2": 23.0, "lowest_plasma_frequency_eV": 2.55, "highest_plasma_frequency_eV": 3.52, "resistivity_times_mean_free_path_along_best_axis_1e-16_ohm_m2": 14.0, "resistivity_times_mean_free_path_along_worst_axis_1e-16_ohm_m2": 34.1, "spin_polarisation_of_current_percent": -5}, "ground_state": {"method": "r²SCAN", "program": "dft", "energy_above_hull_meV_per_atom": 0, "magnetic_order": "ferromagnetic"}, "notes_on_the_results": {"notes": ["The plasma frequency is 2.55 eV in the ab plane and 3.52 along c, with a root mean square of 2.91.", "The resistivity times λ is 34.1 × 10⁻¹⁶ Ω m² in the ab plane and 14.0 along c, with a harmonic mean of 23.0.", "The mean plasma frequency is 2.01 eV for the majority spin and 2.11 eV for the minority spin, which add in squares. In these sums the two spins have 0.16 and 0.04 states per eV and atom, with root-mean-square velocities of 2.70 and 5.92 × 10⁵ m/s. With one relaxation time, the current's spin polarisation is 5%, in favour of the minority spin.", "The remaining notes are on the crystal's structure and ground state.", "Spin–orbit coupling takes the ground state's density of states at the Fermi level from 0.22 to 0.27 per eV per atom."]}, "run_times": {"this_property": ["r²SCAN single point with band energies, 3 runs (9 atoms, 12×12×12 k-mesh, spin-polarised): from 9 s (bands at 243 k-points) to 23 s (bands at 320 k-points) on 16 vCPUs, summing to 46 s.", "BoltzTraP2, band interpolation and Boltzmann transport, 2 runs (9 atoms, 8 bands): 6 s (96 irreducible k-points) and 7 s (243 irreducible k-points) on 4 vCPUs (AMD EPYC).", "Together these used 13 vCPU-minutes."]}}